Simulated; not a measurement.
{"formula": "Ba5CrN5", "space_group": "C2/m", "property": "refractive index and optical absorption", "method": {"name": "r²SCAN+rVV10 by independent particles, moved to HSE06's gap, without excitons, local fields, phonons or spin–orbit coupling", "program": "dft", "known_error": "In our tests on 54 crystals with direct gaps over 1.2 eV, it missed the refractive index measured below the gap by 3% on average, while Abbe numbers were about a quarter too high, and absorption near the edge was often only half the measured."}, "notes": ["The onsets share the error of HSE06's gap. In our tests on eight compounds of Cr, Fe, Co or Ni without moments, HSE06's gap was always wider than the measured one, by 0.5 to 2.3 eV, about as much as it lay above plain r²SCAN's.", "Coordinates of k are in the reciprocal axes of the conventional cell."], "caution": "Some of these results are doubtful; see the notes after them.", "values": {"refractive_index_at_long_wavelengths": 3.3, "electronic_permittivity": 10.9, "refractive_index_at_589_nm": 2.75, "refractive_index_at_589_nm_by_polarisation": {"at 34° from a": 2.55, "along b": 2.63, "at 12° from c": 3.03}, "birefringence_at_long_wavelengths": 0.824, "birefringence_at_589_nm": 0.482, "abbe_number": null, "onset_of_direct_absorption_at_1_per_μm_eV": 0.61, "onset_above_band_gap_eV": 0.16, "onset_of_direct_absorption_at_10_per_μm_eV": 0.63, "direct_absorption_at_589_nm_per_μm": 10, "efficiency_of_an_ideal_solar_cell_0.5_μm_thick_by_direct_absorption_percent": 11.5}, "structure": {"cell": {"a": 10.525, "b": 11.675, "c": 9.371, "beta": 111.11}, "sites": [["Ba", "4i", 0.0758, 0, 0.2017], ["Ba", "4i", 0.3364, 0, 0.0064], ["Ba", "4i", 0.3873, 0, 0.6157], ["Ba", "8j", 0.1704, 0.2648, 0.7563], ["Cr", "4g", 0, 0.2425, 0], ["N", "4i", 0.3496, 0, 0.311], ["N", "8j", 0.0588, 0.3282, 0.1621], ["N", "8j", 0.1299, 0.1535, 0.9922]], "relaxed_in": "r²SCAN+rVV10", "starting_structure": "a calculated one from the Materials Project"}, "ground_state": {"method": "r²SCAN+rVV10", "program": "dft", "energy_above_hull_meV_per_atom": 0, "magnetic_order": "none"}, "notes_on_the_results": {"notes": ["Every transition is moved up by 0.23 eV, which makes the least direct gap 0.61 eV, as in HSE06. The band gap in HSE06 is 0.46 eV, and without phonons nothing is absorbed between the two.", "The transition across r²SCAN+rVV10's least direct gap, at a point near k = (0.05, 0.8, −0.05), is weak: its Kane energy 2|p|²/m is 0.11 eV, as a mean over polarisations. No transition at that point up to 3.0 eV higher has a mean Kane energy of 1 eV. But absorption is strong just above that gap, so the transition across the least direct gap doesn't describe the edge.", "Some polarisation reaches 1 per μm at 0.61 eV, and at 0.96 eV all of them do, a spread of 0.35 eV.", "Up to 8 eV, the mean ε₂, smoothed, has peaks of 11 at 0.7 eV, 3.7 at 1.5 eV, 5.6 at 3.4 eV and 5.5 at 6.2 eV.", "Light of 589 nm lies above the direct gap, so the index there is the real part of a complex one, which we haven't tested and which can change fast with the wavelength. The mean index rises by 0.2215 from 656 to 486 nm, for an Abbe number of 7.9, which doesn't count, since the crystal absorbs at or near those wavelengths.", "Sunlight (AM1.5G) offers 66.8 mA/cm² above the band gap of 0.46 eV, of which a film 500 nm thick on a mirror, with no reflection at its front, absorbs 61.6. With only the radiative loss of a perfect absorber with that gap, a film's efficiency would be 11.5%.", "The remaining notes are on the crystal's structure and ground state.", "In r²SCAN+rVV10, a gap as narrow as this crystal's is often half the real one, or less."]}, "run_times": {"this_property": ["HSE06 single point with band energies, 4 runs (22 atoms, 45 k-points): from 4.2 min (bands at 3 k-points) to 7.3 min (bands at 17 k-points) on 32 vCPUs, summing to 23 min.", "HSE06 single point (22 atoms, 45 k-points): 3.0 min on 32 vCPUs (AMD EPYC).", "r²SCAN+rVV10 single point with independent-particle optics (22 atoms, 84 k-points, 159 empty bands): 27 min on 16 vCPUs (AMD EPYC).", "r²SCAN+rVV10 single point with independent-particle optics (22 atoms, 84 k-points, 1 k-point for the optics, 88 empty bands): 1.9 min on 4 vCPUs (Intel Xeon 6975P-C).", "Together these used 21 vCPU-hours."]}}